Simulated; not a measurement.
{"formula": "SrZnSi", "space_group": "P6_3/mmc", "property": "orbital make-up of the electronic states", "method": {"name": "r²SCAN, with Löwdin's projections of the states", "program": "our DFT code", "known_error": "In our tests on 61 crystals, our DFT code and VASP agreed within 0.05 eV on a centre and 1 point on a share nine times in ten, but another choice of orbitals often changes a share by 10 to 60% of itself, and typically moves a centre by 0.1 eV, or by 0.3 for an early metal's d and 0.7 for a metal's p."}, "notes": ["Our DFT code projects the states on free atoms' orbitals, made orthogonal by Löwdin's method, and our own script averages over energy, so counts and shares are approximate.", "A shell's centre is the mean energy of the middle 80% of its filled states, over all its element's atoms, and its marks are the means around their 10% and 90% points. Its count includes its share of the bonds, so a formally empty shell has one too.", "In our tests against measurement (in arXiv:1505.05245 and arXiv:2007.11150), r²SCAN put the d states of Zn and Cd 1.6 to 3.2 eV too high.", "Energies are from the Fermi level, and states are counted down to −17 eV. A shell may have gaps between its marks, so its centre is a mean and needn't be a level. Weight in a distant band can pull a mark far out, and the centre too.", "Densities of states are of both spins, and are converged to about 5%, except beside narrow peaks and in dips. Those at the Fermi level are averaged over about 0.1 eV, so beside a steep edge they take in its tail.", "The rest of the states lies in shells that aren't named, such as most elements' outer s, or in no orbital, as between the atoms. Most metals' empty p shells aren't projected on, so their neighbours' counts and shares take in part of that weight.", "The empty d shell of Sr is projected on for the shares, and not for the counts.", "The d shell of Sr is wide enough to take in part of the neighbours' states, so its weight at the Fermi level can be too high.", "The remaining notes are on the crystal's structure and ground state.", "A crystal with this formula and space group has been made, but this one began from another, predicted structure, and needn't have the same arrangement of atoms."], "values": {"filled_shells": {"Zn 3d": {"electrons_per_atom": 10.0, "centre_eV": -7.47, "lower_mark_eV": -7.8, "upper_mark_eV": -7.1}, "Si 3p": {"electrons_per_atom": 4.2, "centre_eV": -1.97, "lower_mark_eV": -4.9, "upper_mark_eV": -0.7}}, "states_at_the_fermi_level_per_eV_per_atom": 0.26, "mean_states_per_eV_per_atom_in_ranges_from_the_fermi_level": {"−1.5 to 0 eV": 0.54, "−0.3 to 0 eV": 0.2, "0 to 0.3 eV": 0.34, "0 to 1.5 eV": 0.35}, "shares_at_the_fermi_level_percent": {"Sr 4d": 47, "Si 3p": 29, "Zn 3d": 1, "the rest": 23}, "states_at_the_fermi_level_per_eV_per_atom_of_its_element": {"Sr 4d": 0.37, "Zn 3d": 0.009, "Si 3p": 0.23}}, "structure": {"cell": {"a": 4.248, "c": 18.353}, "sites": [["Sr", "2a", 0, 0, 0], ["Sr", "2b", 0, 0, 0.25], ["Zn", "4f", "1/3", "2/3", 0.125], ["Si", "4f", "1/3", "2/3", 0.6241]], "relaxed_in": "r²SCAN", "starting_structure": "a calculated one from the Alexandria database"}, "ground_state": {"method": "r²SCAN", "program": "our DFT code", "energy_above_hull_meV_per_atom": 13, "magnetic_order": "none"}, "notes_on_the_results": {"notes": ["Within 1.5 eV of the Fermi level the density of states, per eV and atom and averaged over about 0.1 eV, is highest (0.89) at −1.20 eV. It stays above half of that from −2.38 to −0.68 eV, which reaches beyond those 1.5 eV. Within 1.5 eV of the Fermi level it is lowest (0.18) at −0.35 eV.", "The remaining notes are on the crystal's structure and ground state.", "The crystal lies 13 meV per atom above another structure of this formula, one from the Materials Project in space group P6_3/mmc too but with its atoms arranged differently."]}, "run_times": {"this_property": ["Our DFT code, r²SCAN single point with density of states, 2 runs (12 atoms, 300 k-points, 1,296-point k-mesh for the density of states): 12 to 29 s each on 16 vCPUs.", "Of these, the runs added for the analysis of the shells (methods run: r²SCAN) used 7.7 vCPU-minutes.", "Of these, the runs added for the analysis of the Fermi level (methods run: r²SCAN) used 3.2 vCPU-minutes.", "A calculation may also rest on runs that weren't added for it."]}}